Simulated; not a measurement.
{"formula": "V4Mo2Al3", "space_group": "C2/m", "property": "magnetic moments under pressure", "method": {"name": "r²SCAN, from cells of slightly less and more volume with the shape and atoms relaxed, at 0 K", "program": "dft", "known_error": "In our tests of r²SCAN on three strongly magnetic metals, the net moment's fall with pressure was within 12% of the measured one in two of them, but three times too small in YFe₂, and in 29 crystals whose d ln m/d ln V was 1 or more, another meta-GGA found no magnetic order in half, and typically differed by a factor of two in the rest."}, "caution": "The crystal's structure or ground state is in some doubt; see the notes after the results.", "values": {"log_moment_slope_with_log_volume": 9.15, "hydrostatic_bulk_modulus_GPa": 147}, "structure": {"cell": {"a": 12.69, "b": 3.176, "c": 6.808, "beta": 107.73}, "sites": [["V", "4i", 0.2026, 0, 0.3337], ["V", "4i", 0.3252, 0, 0.9843], ["Mo", "4i", 0.451, 0, 0.6541], ["Al", "2a", 0, 0, 0], ["Al", "4i", 0.1311, 0, 0.6847]], "relaxed_in": "r²SCAN", "starting_structure": "a calculated one from the Alexandria database"}, "ground_state": {"method": "r²SCAN", "program": "dft", "energy_above_hull_meV_per_atom": 88, "magnetic_order": "antiferromagnetic"}, "notes_on_the_results": {"notes": ["With 2% less and more volume (steps of 0.02 in ln V), and the shape and atoms relaxed, in the same magnetic order, the pressure changes by +3.09 and −2.81 GPa, which is a bulk modulus of 147 GPa. Each 1% of volume changes a by 0.31%, b by 0.37% and c by 0.33%, and the angles too.", "The integral of the spin density's size, which is 0.49 μB per atom, changes by −18.84% when squeezed and by +17.75% when stretched, so d ln m/d ln V is 9.15.", "The remaining notes are on the crystal's structure and ground state.", "Only some starts reach its moments, and DFT often gives such a metal moments that the real one lacks, so this one's may not be real."]}, "run_times": {"this_property": ["r²SCAN relaxation in a fixed cell, 9 runs (9 atoms, 768 k-points, spin-polarised): from 49 s (2 steps) to 2.6 min (6 steps) on 16 vCPUs, summing to 13 min."]}}